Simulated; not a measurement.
{"formula": "KCoScCl6", "space_group": "C2", "property": "band gap", "method": {"name": "HSE06, without phonons or spin–orbit coupling", "program": "dft", "known_error": "In our tests on 44 magnetic insulators of 3d metals, HSE06 missed the measured gap, mostly an edge of absorption, by 0.7 eV on average, and was usually too wide."}, "notes": ["The least direct gap is taken within one spin.", "HSE06's band edges were sought on its k-mesh, at points where the ground state's bands lie at or near their edges, and where its own levels pointed to a narrower gap. So a place that symmetry doesn't fix is usually taken from those bands, and is only rough.", "Excitations within a partly filled d shell can absorb light far below this gap.", "Coordinates of k are in the reciprocal axes of the conventional cell.", "The remaining notes are on the crystal's structure and ground state.", "The crystal's structure is within 0.1 Å of space group P312.", "r²SCAN+U+rVV10 can choose the wrong magnetic order, or give one to a crystal that really has none.", "With a U, an order of the d orbitals can distort a crystal far more than it really does."], "caution": "The crystal's structure or ground state is in some doubt; see the notes after the results.", "values": {"band_gap_eV": 4.49, "gap_type": "between opposite spins", "valence_top_at": "near k = (0.01, 0, 0.24)", "conduction_bottom_at": "zone-boundary point k = (0, 1, 0)", "least_direct_gap_eV": 4.58, "least_direct_gap_at": "zone-boundary point k = (0, 1, 0)", "sizes_of_the_largest_moments_within_atomic_spheres_μB": {"Co": 2.69}}, "structure": {"cell": {"a": 6.389, "b": 11.103, "c": 6.749, "beta": 90.17}, "sites": [["K", "2a", 0, 0, 0], ["Co", "2b", 0, 0.6665, 0.5], ["Sc", "2b", 0, 0.3337, 0.5], ["Cl", "4c", 0.1252, 0.5021, 0.7126], ["Cl", "4c", 0.1808, 0.8146, 0.7085], ["Cl", "4c", 0.1879, 0.1839, 0.71]], "relaxed_in": "r²SCAN+U+rVV10 (U = 2.3 eV on Co)", "starting_structure": "a calculated one from the Alexandria database"}, "ground_state": {"method": "r²SCAN+U+rVV10", "program": "dft", "energy_above_hull_meV_per_atom": 13, "band_gap_eV": 3.41, "magnetic_order": "ferromagnetic", "kind_of_order_is_decided_in_this_method": false}, "notes_on_the_results": {"notes": ["The valence top is in the majority spin, and the conduction bottom in the other.", "The remaining notes are on the crystal's structure and ground state.", "The crystal's relaxation began in space group P312 with 9 atoms in the primitive cell, and didn't keep that symmetry.", "The magnetic order is undecided, since the lowest states are too close to rank with confidence."]}, "run_times": {"this_property": ["HSE06 single point with band energies (9 atoms, 3×3×3 k-mesh, bands at 8 k-points, spin-polarised): 68 s on 16 vCPUs (Intel Xeon)."]}}